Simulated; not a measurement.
{"fragment": "Rh", "formula": "Rh", "covered_by": "Cl*, 3 in the cell, or 3.0 a nm²", "face": "RhAl(110)", "about": "Part of a network of reactions for the thermal atomic layer deposition of RhAl on itself. The slab was cut from the crystal at rev-vdW-DF2's lattice (a = 2.990 Å), and is 6.4 Å thick, with its lowest 50% of atoms held and Al and Rh outermost. In rev-vdW-DF2 it had the lowest surface energy of 8 endings of 5 low-index faces that aren't polar, each in its smallest cell, at chemical potentials midway between those of the film's equilibria with its two neighbouring solids. In rev-vdW-DF2's tests of this slab with Cl, CO and an adatom, a finer k-mesh than the energies' moved an energy of adsorption by up to 0.04 eV (2.3%), a wider cell (where the site was the same) by 0.009 eV (0.5%), and more held layers by 0.06 eV (3.7%), where the percentages are of those energies' mean size.", "method": "Plane-wave PAW DFT in our DFT code. rev-vdW-DF2 made the structures and vibrations, from starts that learned potentials proposed, and r²SCAN+rVV10, optB88-vdW and RPBE are single points on those structures. optB88-vdW is close kin to rev-vdW-DF2, so their agreement shows little. RPBE has no dispersion, so it binds large fragments too weakly, to the slab and to each other. A star marks what is adsorbed. Energies are electronic, with no zero-point energy unless they say so. PET-MAD ran with D3 dispersion. The slab is Al32Rh32, with its lowest 32 atoms held, in a cell of 1.01 nm² by 22.5 Å, with a dipole correction. Its k-mesh is 2×2 shifted for structures and 3×3 for energies, which are extrapolated from a Gaussian smearing of 0.2 eV. Each energy had a search for lower electronic states. rev-vdW-DF2's also tested for a magnet, and the other methods have spin only where it found one. In a bond or a structure the slab's atoms are marked (s) and the layer's (l), and z is from the slab's highest atom under the layer alone. Atoms count as bonded within 1.22 times the sum of their covalent radii plus 0.1 Å, and hollows of different stacking aren't told apart. Wavenumbers are with the slab held still, so by the reduced mass the stretch of a bond to one of its atoms is too low, by up to about half where that atom is much the lighter. The layer is held still too, so the stretch of a heavy atom's bond to one of its light atoms can be several times too low. The layer's copies are spectators, and whatever the equation names is added to them. Every structure has that same count, which stay whole on the slab but are arranged anew, and its energy is taken against the layer alone, as its own search arranged it, which needn't be the lowest way. What is added can squeeze the spectators into the rest of a small cell, which can cost more than on a wide face at this coverage. Only a metal atom that is added, bare or in a complex, may bond to spectators, and not if one of its ligands is their like. Any other bond to one counts as another species, and so as another step. Whether such a layer would form, or last at a process's temperature, isn't tested here.", "the_layer_alone_in_rev-vdW-DF2": {"copies_by_their_bonds": {"Cl to 1 Al and 2 Rh": 3}}, "known_errors": ["Against 9 binding energies of H, O and small molecules on Ru, Rh and Ir, derived from measurements, the mean absolute error was 0.33 eV (29% of the mean size) in rev-vdW-DF2, 0.49 (43%) in r²SCAN+rVV10, 0.33 (29%) in optB88-vdW and 0.29 (25%) in RPBE. In rev-vdW-DF2, all of them were too strong. RPBE's error is mostly that of NH₃ and two alkanes, which it binds too weakly or not at all. In rev-vdW-DF2, 7 differences between them of over 0.2 eV (0.61 on average) were 25% off, and 100% had the right sign. So rev-vdW-DF2 missed our pass mark (0.2 eV and 25%, with differences under 50% off and 85% right in sign). Trends between faces are barely tested. No measured case had a halogen, a precursor or a large ligand, or was on Mo or a compound.", "That check is of clean faces. Among spectators only two values were checked, water's binding among O on Ru and CO's barrier to burning among O on Rh (with 0.44 of a layer, against the measured 0.5), and the mean absolute error was 0.18 eV (20% of the mean size) in rev-vdW-DF2, 0.33 (37%) in r²SCAN+rVV10, 0.18 (21%) in optB88-vdW and 0.27 (30%) in RPBE. These are too few for a pass.", "A lower arrangement may exist. A fragment that is no step's reactant has seldom had such a start.", "Of 161 random states and tops on covered faces, a search twice as long from another seed found one lower by over 0.1 eV for 29 (18%), by 1.12 eV at most, and only a higher one for 25. It found one for 1 of the 2 that had none.", "In 14 random cases with no spin in the narrower cells, VASP's r²SCAN+rVV10 gave the saddles' heights over their two ends within 0.008 eV of this program's on average (1.0% of their mean size), and 0.04 eV at worst."], "search": "The learned potential PET-MAD relaxed 64 starts, and then 32 changes to the lowest. Another learned potential relaxed the lowest again. DFT relaxed 4 of the proposed structures.", "reaction": "Rh(solid) → Rh*", "its_energy_eV": {"covered": {"rev-vdW-DF2": 1.1, "r²SCAN+rVV10": 1.11, "optB88-vdW": 0.99, "RPBE": 0.83, "range": "0.28 eV, 28% of their mean size (0.12 eV without RPBE)", "signs": "agree"}, "clean": {"rev-vdW-DF2": 1.03, "r²SCAN+rVV10": 1.07, "optB88-vdW": 0.93, "RPBE": 0.76}}, "rise_from_the_clean_face_eV": {"rev-vdW-DF2": 0.07, "r²SCAN+rVV10": 0.03, "optB88-vdW": 0.07, "RPBE": 0.07, "range": "0.04 eV, of values near zero (0.04 eV without RPBE)", "signs": "too near zero to tell"}, "in_rev-vdW-DF2": {"bonded": "Rh to 2 Al and 2 Rh", "bonded_on_the_clean_face": "Rh to 2 Al and 2 Rh", "bonds_to_the_slab_Å": {"Rh1–Al(s)": [2.32, 2.32], "Rh1–Rh(s)": [2.72, 2.76]}, "bader_charge_e": -0.94, "work_function_eV": {"the_layer_alone": 5.12, "with_it": 4.93}, "wavenumbers_cm-1": "81 139 188", "to_the_nearest_spectators_Å": ["Rh1–Cl(l) 3.47", "Rh1–Cl(l) 4.73", "Rh1–Cl(l) 4.73"], "structure_Å": "Rh1 0.00 0.00 1.58; Al(s) 0.92 1.31 -0.11; Al(s) -1.01 -1.24 -0.10; Rh(s) 1.67 -1.21 -0.19; Rh(s) -1.74 1.27 -0.14; Cl(l) -1.58 3.07 1.92; Cl(l) -3.69 -2.95 1.83; Cl(l) 3.59 3.06 1.82"}, "run_times": ["a search for a fragment's layers with the learned potential PET-MAD (80 atoms): 2,173 s on 16 vCPUs (AMD EPYC).", "anneals by molecular dynamics, and relaxations with a learned potential, and not DFT (67 atoms): 84 s on one shared H100.", "relaxations with a learned potential, and not DFT, 2 runs (67 to 68 atoms): 1 to 3 s each on one shared H100.", "rev-vdW-DF2 relaxation of a slab in our DFT code, 9 runs (67 to 68 atoms): 29 to 89 s each on 16 vCPUs (AMD EPYC, Intel Xeon).", "rev-vdW-DF2 single point on a slab in our DFT code, with a search for lower electronic states, 3 runs (67 to 68 atoms): 15 to 220 s each on 16 vCPUs (AMD EPYC).", "a search for a fragment's poses with the learned potential PET-MAD (65 atoms): 32 s on 16 vCPUs (Intel Xeon).", "a search for a fragment's poses among spectators with the learned potential PET-MAD (68 atoms): 133 s on 16 vCPUs (AMD EPYC).", "r²SCAN+rVV10 single point on a slab in our DFT code, with a search for lower electronic states, 2 runs (67 to 68 atoms): 102 to 130 s each on 16 vCPUs (AMD EPYC).", "optB88-vdW single point on a slab in our DFT code, with a search for lower electronic states, 2 runs (67 to 68 atoms): 51 s each on 16 vCPUs (Intel Xeon).", "RPBE single point on a slab in our DFT code, with a search for lower electronic states, 2 runs (67 to 68 atoms): 29 to 36 s each on 16 vCPUs (AMD EPYC, Intel Xeon).", "rev-vdW-DF2 force constants of an adsorbate by finite differences in our DFT code (68 atoms): 62 s on 16 vCPUs (AMD EPYC)."]}